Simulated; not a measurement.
{"formula": "Ba2Zn2(PO4)2(TeO3)", "space_group": "P2_1/c", "property": "spin–orbit splittings at the band edges", "method": {"name": "r²SCAN with spin–orbit coupling", "program": "dft", "known_error": "In our tests on 11 semiconductors with no atom heavier than tellurium, r²SCAN's split-off energies were typically 5% under the measured ones (in Carrier and Wei, arXiv:cond-mat/0403409), while its gaps are usually too narrow, and its spin splittings have had only one test against measurement (Sakano et al., arXiv:1205.3005)."}, "notes": ["The bands, and so the gap, were made self-consistent with spin–orbit coupling, with no atom moved.", "The crystal has an inversion, which with time reversal keeps every level twofold, so no band's spins are split.", "Coordinates of k are in the reciprocal axes of the conventional cell.", "The remaining notes are on the crystal's structure and ground state.", "The gap in r²SCAN is typically 20 to 30% too narrow, by our tests."], "values": {"r²SCAN_gap_without_the_coupling_eV": 4.66, "r²SCAN_gap_with_the_coupling_eV": 4.62, "valence_top_at": "near k = (0.5, 0.33, −0.5)", "conduction_bottom_at": "near k = (0.17, 0, −0.33)", "valence_spin_splitting_meV": 0, "valence_spin_splitting_coefficient_α_eV_Å": 0, "conduction_spin_splitting_meV": 0, "conduction_spin_splitting_coefficient_α_eV_Å": 0}, "structure": {"cell": {"a": 7.031, "b": 16.15, "c": 9.805, "beta": 106.03}, "sites": [["Ba", "4e", 0.2231, 0.2398, 0.3865], ["Ba", "4e", 0.241, 0.5943, 0.9637], ["Zn", "4e", 0.0689, 0.5438, 0.3002], ["Zn", "4e", 0.3173, 0.6441, 0.5809], ["P", "4e", 0.274, 0.1013, 0.6641], ["P", "4e", 0.2956, 0.7139, 0.2733], ["Te", "4e", 0.3329, 0.0556, 0.1125], ["O", "4e", 0.1195, 0.6529, 0.2248], ["O", "4e", 0.1272, 0.1738, 0.626], ["O", "4e", 0.1436, 0.1321, 0.0326], ["O", "4e", 0.1516, 0.0197, 0.6557], ["O", "4e", 0.2125, 0.6995, 0.7175], ["O", "4e", 0.2123, 0.0189, 0.2514], ["O", "4e", 0.2396, 0.5379, 0.4895], ["O", "4e", 0.3674, 0.7193, 0.4368], ["O", "4e", 0.3951, 0.0944, 0.5572], ["O", "4e", 0.4051, 0.1124, 0.8186], ["O", "4e", 0.4609, 0.6872, 0.2094]], "relaxed_in": "r²SCAN", "starting_structure": "a measured one from the Crystallography Open Database"}, "ground_state": {"method": "r²SCAN", "program": "dft", "energy_above_hull_meV_per_atom": 0, "magnetic_order": "none"}, "notes_on_the_results": {"notes": ["Without the coupling, neither edge is a threefold level that lies clear of the other bands, so no split-off energy is given."]}, "run_times": {"this_property": ["r²SCAN+SOC single point with band energies (72 atoms, 12 k-points, with a search for the band edges over many further k-points): 2.6 min on 16 vCPUs (AMD EPYC)."]}}